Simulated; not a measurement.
{"formula": "K4AuHCl2", "space_group": "P2/m", "property": "band gap", "method": {"name": "HSE06, without phonons or spin–orbit coupling, but for the values that name the coupling", "program": "dft", "known_error": "In our tests on 150 semiconductors to which it gave 1 to 4 eV, HSE06 missed the measured gap by 0.3 eV on average, and was up to about 1 eV too narrow in ionic ones."}, "notes": ["The change that spin–orbit coupling makes to the gap is from HSE06 made self-consistent with it.", "In our tests on 16 gaps under 4 eV, HSE06 with the coupling was 0.2 eV narrower than measured on average, and it can be 1 eV narrower in an ionic crystal.", "Coordinates of k are in the reciprocal axes of the conventional cell."], "structure": {"cell": {"a": 7.661, "b": 4.377, "c": 7.672, "beta": 109.09}, "sites": [["K", "2m", 0.2441, 0, 0.7347], ["K", "2n", 0.2546, 0.5, 0.2665], ["Au", "1a", 0, 0, 0], ["H", "1f", 0, 0.5, 0.5], ["Cl", "1e", 0.5, 0.5, 0], ["Cl", "1g", 0.5, 0, 0.5]], "relaxed_in": "r²SCAN+rVV10", "starting_structure": "a calculated one from the Alexandria database"}, "values": {"band_gap_eV": 3.53, "gap_type": "direct", "valence_top_at": "zone-boundary point k = (0, 0.5, 0.5)", "conduction_bottom_at": "zone-boundary point k = (0, 0.5, 0.5)", "least_direct_gap_eV": 3.53, "band_gap_with_spin_orbit_eV": 3.42, "least_direct_gap_with_spin_orbit_eV": 3.42}, "ground_state": {"method": "r²SCAN+rVV10", "program": "dft", "energy_above_hull_meV_per_atom": 67, "band_gap_eV": 2.93, "band_gap_with_spin_orbit_eV": 2.8, "magnetic_order": "none"}, "run_times": {"this_property": ["HSE06 single point with band energies (8 atoms, 48 k-points, bands at 6 k-points): 33 s on 16 vCPUs (Intel Xeon).", "HSE06 single point (8 atoms, 16 k-points): 10 s on 16 vCPUs (Intel Xeon).", "HSE06+SOC single point (8 atoms, 16 k-points): 72 s on 16 vCPUs (Intel Xeon).", "Together these used 31 vCPU-minutes."]}}